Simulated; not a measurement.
{"formula": "WNi4Pt5", "space_group": "P4/mmm", "property": "relaxed structure and formation energy", "method": {"name": "r²SCAN", "program": "our DFT code", "known_error": "On magnetic metals in our tests, it missed measured formation enthalpies by 0.08 eV per atom and volumes by 2% on average. Its competing phases and elements may have used any of our builds. Put on one zero, their energies agreed within 0.13 meV per atom in nine of ten, but about one magnetic run in fifty ended in another state."}, "notes": ["A learned potential took the relaxation's first steps, and DFT finished it. No distortion of lower symmetry was looked for, except any that an order of spins or orbitals brings, so the crystal may be unstable against one.", "The values with spin–orbit coupling rest on a further run, with no atom moved and the spins started along c. All the others leave it out. In our tests on six compounds, our DFT code and VASP differed by 0.01 eV per atom on average in the coupling's effect on the formation energy.", "The hull is built from a list of measured and predicted phases of these elements, in the same method. Most of those were relaxed by a learned potential and then loosely by DFT, which in a few left the potential's cell as it was.", "In our tests the cohesive energies of 22 transition metals missed by 0.4 eV per atom on average, and a compound carries its elements' errors in proportion.", "The states at the Fermi level are averaged over about 0.1 eV.", "A label such as Ni1 counts that element's sites, in the structure's order.", "The formation energy is relative to bcc W, ferromagnetic fcc Ni and fcc Pt.", "Our list of phases has no other structure of this formula, so none was compared.", "r²SCAN can give a metal moments that are too large, or that the real one lacks, and can choose the wrong order."], "caution": "Some of these results are doubtful; see the notes after them.", "values": {"formation_energy_eV_per_atom": -0.149, "energy_above_hull_meV_per_atom": 48, "cohesive_energy_eV_per_atom": 5.65, "band_gap_eV": 0.0, "states_at_fermi_level_per_eV_per_atom": 0.94, "unenhanced_sommerfeld_coefficient_mJ_per_K2_per_mol_of_atoms": 2.21, "density_g_per_cm3": 17.07, "volume_Å3_per_atom": 13.56, "magnetic_order": "antiferromagnetic", "kind_of_order_is_decided_in_this_method": false, "net_moment_μB_per_formula_unit": 0.0, "formation_energy_with_spin_orbit_eV_per_atom": -0.139, "band_gap_with_spin_orbit_eV": 0.0, "states_at_fermi_level_with_spin_orbit_per_eV_per_atom": 0.94, "dimensions_of_bonding": 3, "is_polar": false, "nearest_neighbours_Å": {"Ni–Pt": 2.6, "W–W": 2.73}, "neighbours": {"W": "4 W at 2.73 Å and 8 Pt at 2.75 Å [cuboctahedron]", "Ni1": "8 Pt (4 at 2.60 and 4 at 2.69 Å) and 4 Ni at 2.73 Å [cuboctahedron]", "Ni2": "8 Pt (4 at 2.61 and 4 at 2.62 Å) and 4 Ni at 2.73 Å [cuboctahedron]", "Pt1": "8 Ni at 2.62 Å and 4 Pt at 2.73 Å [cuboctahedron]", "Pt2": "4 Ni at 2.69 Å, 4 Pt at 2.73 Å and 4 W at 2.75 Å [cuboctahedron]", "Pt3": "8 Ni (4 at 2.60 and 4 at 2.61 Å) and 4 Pt at 2.73 Å [cuboctahedron]"}, "shortest_distances_of_other_pairs_Å": {"W–Ni": 3.83}, "lowest_mixture_of_other_formulas": [{"formula": "WNi5Pt6", "space_group": "Immm", "share_of_atoms": 0.857, "formation_energy_eV_per_atom": -0.189, "structure_is_from": "Alexandria"}, {"formula": "WPt2", "space_group": "Immm", "share_of_atoms": 0.086, "formation_energy_eV_per_atom": -0.348, "structure_is_from": "the Materials Project"}, {"formula": "Ni3Pt", "space_group": "Pm-3m", "share_of_atoms": 0.057, "formation_energy_eV_per_atom": -0.09, "structure_is_from": "the Materials Project"}], "energy_above_that_mixture_meV_per_atom": 48}, "structure": {"cell": {"a": 2.727, "c": 18.241}, "sites": [["W", "1a", 0, 0, 0], ["Ni", "2g", 0, 0, 0.2101], ["Ni", "2g", 0, 0, 0.4026], ["Pt", "1d", 0.5, 0.5, 0.5], ["Pt", "2h", 0.5, 0.5, 0.1076], ["Pt", "2h", 0.5, 0.5, 0.306]], "relaxed_in": "r²SCAN", "before_relaxation": {"source": "a calculated one from the Alexandria database", "space_group": "P4/mmm", "cell": {"a": 2.739, "c": 18.531}, "sites": [["W", "1a", 0, 0, 0], ["Ni", "2g", 0, 0, 0.209], ["Ni", "2g", 0, 0, 0.4024], ["Pt", "1d", 0.5, 0.5, 0.5], ["Pt", "2h", 0.5, 0.5, 0.107], ["Pt", "2h", 0.5, 0.5, 0.3053]]}}, "notes_on_the_results": {"notes": ["The magnetic order is undecided, since the lowest states are too close to rank with confidence."]}, "run_times": {"relaxation_and_ground_state": ["The learned potential PET-OMat, first guess at the structure, which DFT may not use (10 atoms): 9 s on 4 vCPUs (AMD EPYC).", "Our DFT code, r²SCAN single point, 12 runs (10 atoms): from 13 s (72 k-points, spin-polarised) to 43 s (392 k-points, spin-polarised, light settings) on 4 vCPUs, summing to 5.2 min.", "Our DFT code, r²SCAN single point, 32 runs (spin-polarised): from 13 s (20 atoms, 196 k-points, light settings) to 2.1 min (20 atoms, 200 k-points, light settings) on 16 vCPUs, summing to 21 min.", "Our DFT code, r²SCAN relaxation (10 atoms, 288 k-points, spin-polarised, 5 steps): 21 s on 16 vCPUs (Intel Xeon).", "Our DFT code, r²SCAN single point with band energies (20 atoms, 338 k-points, bands at 134 k-points, spin-polarised): 44 s on 16 vCPUs (AMD EPYC).", "Our DFT code, r²SCAN single point with density of states (20 atoms, 121 k-points, 968-point k-mesh for the density of states, spin-polarised): 1.9 min on 16 vCPUs (Intel Xeon).", "Our DFT code, r²SCAN+SOC single point with density of states (20 atoms, 121 k-points, 968-point k-mesh for the density of states): 2.2 min on 16 vCPUs (AMD EPYC).", "Together these used 7.3 vCPU-hours."]}}